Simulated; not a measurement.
{"formula": "Bi2O2Se", "space_group": "C2/c", "property": "point defect", "of": {"defect": "O vacancy"}, "method": {"name": "r²SCAN+rVV10 supercell at one k-point, searched from several starting structures in PBEsol, corrected for its size, and set against HSE06's band edges", "program": "VASP 6.6.1, with our DFT code for the band edges and the permittivity, and pydefect 0.10.1 for the correction", "known_error": "Seven anion vacancies' levels were 0.6 eV from measured ones on average; formation energies were 0.5 eV off for Schottky and Frenkel pairs, nearly all in halides, and a like calculation of neutral oxygen vacancies was 0.8 eV off."}, "notes": ["Charges from +2 to 0 were calculated, in a supercell of 50 atoms whose images lie 9.7 Å apart. There, at one mean-value k-point, away from Γ, VASP relaxed seven defect structures with PBEsol, and then, with r²SCAN+rVV10, the best at each charge that the defect held. A relaxation stops, often at its first step in the second functional, once it is predicted to gain under 4 meV more in the first or 8 meV in the second, and that gain is counted. One that runs out of steps may have up to 50 meV left. The size correction (after Kumagai and Oba) uses a static permittivity of 26 to 99 by axis.", "The remaining notes are on the crystal's structure and ground state.", "Without spin–orbit coupling, the gap in r²SCAN+rVV10 of a compound of Pb, Bi or Po can be far wider than the real one, as it is in PbTe and Bi₂Te₃.", "With spin–orbit coupling a gap in r²SCAN+rVV10 is usually too narrow, so it needn't be nearer the real one than the gap without."], "caution": "Some of these results are doubtful; see the notes after them.", "values": {"host_band_gap_eV": 1.61, "stable_charges": [2, 0], "further_charges_may_be_stable": true, "transition_levels": [{"charges": "+2/0", "above_valence_band_eV": 1.39, "below_conduction_band_eV": 0.22}], "formation_energy_with_fermi_level_at_valence_band_top_eV": {"+2": -1.9, "0": 0.87}, "formation_energy_with_fermi_level_in_mid_gap_eV": -0.29, "growth_for_these_energies": {"favours_the_defect": "most", "chemical_potentials_from_elements_at_0_K_eV": {"O": -2.24}, "in_equilibrium_with": ["the phases into which the crystal would decompose, in its place", "elemental Bi", "solid Bi₂O₃ from the Materials Project"]}, "opposite_growth": {"chemical_potentials_from_elements_at_0_K_eV": {"O": -1.61}, "in_equilibrium_with": ["the phases into which the crystal would decompose, in its place", "solid Bi₂O₃ from the Materials Project", "solid Bi₂OSe₂ from the Materials Project", "solid Bi₂O₂(SeO₃) from the Materials Project"], "adds_to_formation_energy_eV": 0.63}}, "structure": {"cell": {"a": 9.985, "b": 6.789, "c": 6.963, "beta": 123.51}, "sites": [["Bi", "8f", 0.1355, 0.1845, 0.1679], ["O", "8f", 0.1146, 0.0965, 0.4808], ["Se", "4e", 0, 0.576, 0.25]], "relaxed_in": "r²SCAN+rVV10", "starting_structure": "a calculated one from the Alexandria database"}, "ground_state": {"method": "r²SCAN+rVV10", "program": "our DFT code", "energy_above_hull_meV_per_atom": 127, "magnetic_order": "none"}, "repeats": [{"of": "the study of a defect", "report": ["With r²SCAN+rVV10, our DFT code recomputed the charge states that are stable or nearly so, on VASP's structures, with its own PAW files and elemental energies. The conditions of growth, the permittivity and HSE06's shift of the band edges weren't recomputed. Our DFT code's orbitals weren't examined, so VASP's runs decide which states count, and which of them move with a band edge. VASP's values are in brackets. Counting from the valence-band top, it has (+2/0) at 1.40 eV (1.39 eV). The defect's formation energy in mid-gap is −0.32 eV (−0.29 eV).", "VASP finds no acceptor level, and the states that our DFT code repeated give none."], "run_times": {"this_calculation": ["Our DFT code, r²SCAN+rVV10 single point, 3 runs (1 k-point): from 20 s (49 atoms, charged cell) to 23 s (50 atoms) on 4 vCPUs (Intel Xeon), summing to 63 s.", "pydefect, finite-size charge corrections: 2 s on 4 vCPUs (Intel Xeon).", "Our DFT code, r²SCAN+rVV10 single point with band energies, 2 runs (10 atoms, 100 k-points): 14 s (bands at 4 k-points) and 17 s (bands at 26 k-points) on 4 vCPUs (Intel Xeon).", "Together these used 6.4 vCPU-minutes."]}}], "notes_on_the_results": {"notes": ["Aligned by the mean electrostatic potential, HSE06's valence-band top lies 0.26 eV below r²SCAN+rVV10's, and its conduction-band bottom 0.09 eV above r²SCAN+rVV10's, whose gap is 1.26 eV with the supercell's settings. These values leave out spin–orbit coupling, which narrows the ground state's gap by 0.18 eV. Unless it is said below, a deep level stays put while those edges move, so its depth changes by that edge's shift.", "The level (+2/0) takes more than one electron at once (negative U), and there the charge +1 lies 0.22 eV higher by a hydrogen-like estimate.", "At a charge of +2, its 3 nearest Bi (at first 2.19 to 2.38 Å away) move by 0.1 to 0.4 Å outwards. At a charge of 0, its 3 nearest Bi (at first 2.19 to 2.38 Å away) move about 0.05 Å inwards.", "These energies put the crystal 56 meV per atom above its competing phases of other formulas, so it is taken as level with them, which narrows the chemical potentials' range or fixes them.", "No run was made at a negative charge, since the search stops where PBEsol shows no level of the defect's own for more electrons, so such a state isn't ruled out.", "O₂ is taken as no richer than at 1000 K and 1 bar, and all else is at 0 K. With the Fermi level less than 0.95 eV above the valence-band top its energy is below zero, so it would form until it had pushed the Fermi level back. No growth is in equilibrium with so unstable a crystal. Its own atoms' chemical potentials are on average 0.06 eV higher than those that are used, and one element's may be many times that, which would shift the formation energies, but not the levels.", "The remaining notes are on the crystal's structure and ground state.", "The crystal lies 127 meV per atom above another structure of this formula, one from the Materials Project in space group I4/mmm."]}, "run_times": {"this_property": ["Our DFT code, r²SCAN single point, 2 runs (10 atoms): 6 s (48 k-points) and 16 s (6×6×6 k-mesh) on 4 vCPUs (AMD EPYC).", "Our DFT code, r²SCAN single point with band energies, 3 runs (10 atoms, 48 k-points): from 7 s (bands at 48 k-points) to 12 s (bands at 98 k-points) on 4 vCPUs (AMD EPYC), summing to 26 s.", "Our DFT code, HSE06 single point with band energies (10 atoms, 80 k-points, bands at 8 k-points): 2.4 min on 16 vCPUs (AMD EPYC).", "Our DFT code, r²SCAN single point with band energies (10 atoms, 100 k-points, bands at 4 k-points): 19 s on 4 vCPUs (AMD EPYC).", "Our DFT code, r²SCAN DFPT Γ-point phonons, permittivity and Born charges with their ground state (10 atoms, 80 k-points, further k-points of its own for the field's response): 72 s on 16 vCPUs (AMD EPYC).", "pydefect, finite-size charge corrections, 5 runs: 2 to 3 s each on 4 vCPUs (Intel Xeon), summing to 13 s.", "Its runs, timed or not, include those on the perfect crystal, and any on an element, but not those behind its hull of competing phases."]}}